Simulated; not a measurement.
{"formula": "Ca3Al2Si2", "space_group": "Immm", "property": "surface energy and work function", "of": {"face": "(0 1 1)", "termination": "half a plane of Ca, with Ca at 0.82 Å and Si at 1.57 Å beneath it as cut"}, "method": {"name": "r²SCAN on a slab", "program": "dft", "known_error": "In our r²SCAN tests, work functions were 0.2 eV too low on average and up to 0.7 (37 faces of 16 crystals), and five elements' mean surface energies within 21% of measurement; compounds' are untested."}, "notes": ["The surface stress is rough: in our test on one face of a metal, it went from 0.8 to 1.9 N/m with the mesh and the thickness.", "The cut leaves half of one plane on each side, and a face that ends in a whole plane can have very different values.", "The slab is bare and stoichiometric. A learned potential (PET-OMat) chose its cut and starting positions, from which r²SCAN relaxed it. A reconstruction may have been missed, and no other thickness was tried."], "structure": {"cell": {"a": 4.084, "b": 4.547, "c": 18.457}, "sites": [["Ca", "2a", 0, 0, 0], ["Ca", "4j", 0.5, 0, 0.1864], ["Al", "4i", 0, 0, 0.4314], ["Si", "4j", 0.5, 0, 0.3562]], "relaxed_in": "r²SCAN", "starting_structure": "a measured one from the Crystallography Open Database", "slab": {"atoms": 56, "thickness_A": 17.7, "surface_cell": {"a": 4.08, "b": 19.01, "gamma": 90.0}}}, "values": {"surface_energy_J_per_m2": 0.99, "work_function_eV": 2.88, "tensile_surface_stress_averaged_over_directions_N_per_m": 0.2, "outer_atoms_move_out_from_slab_middle_A": {"Ca": -0.23}}, "ground_state": {"method": "r²SCAN", "program": "dft", "energy_above_hull_meV_per_atom": 6, "magnetic_order": "none"}, "notes_on_the_results": {"notes": ["The cut breaks 15.5 Ca–Al (3.15 to 3.31 Å), 15.5 Ca–Si (3.16 to 3.50 Å) and 10.3 Ca–Ca (3.85 to 4.00 Å) bonds per nm², for the two new faces together.", "Another cut of this face gives 0.99 J/m², as the mean of its two sides."]}, "run_times": {"this_property": ["The learned potential PET-OMat, first guess at the structure, which DFT may not use (7 atoms): 9 s on 4 vCPUs (AMD EPYC).", "The learned potential PET-OMat, screening and relaxations of candidate slabs, 3 runs (at most 112 atoms): from 30 s (1 face) to 2.3 min (13 faces) on 16 vCPUs, summing to 3.3 min.", "r²SCAN relaxation in a fixed cell (14 atoms, 72 k-points, cell with vacuum, 4 steps): 3 s on one H100 GPU.", "r²SCAN relaxation in a fixed cell, 3 runs (cell with vacuum): from 33 s (28 atoms, 36 k-points, 5 steps) to 95 s (56 atoms, 18 k-points, 6 steps) on 16 vCPUs, summing to 3.1 min.", "r²SCAN single point, 2 runs: 29 s (14 atoms, 168 k-points, cell with vacuum) and 44 s (7 atoms, 1,344 k-points) on 4 vCPUs (AMD EPYC).", "r²SCAN single point, 6 runs: from 24 s (7 atoms, 1,260 k-points) to 2.0 min (56 atoms, 42 k-points, cell with vacuum) on 16 vCPUs (Intel Xeon), summing to 6.6 min.", "Together these used 3.6 vCPU-hours and 3 s of an H100.", "These runs were for 4 cuts of its faces together."]}}